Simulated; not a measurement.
{"formula": "Sc5Mg2Pd2In", "space_group": "P4/mbm", "property": "relaxed structure and formation energy", "method": {"name": "r²SCAN", "program": "dft", "known_error": "On alloys and other crystals with few anions or none in our tests, it missed measured formation enthalpies by 0.05 eV per atom and volumes by 1.5% on average. Its competing phases and elements may have used any of our builds. Put on one zero, their energies agreed within 0.13 meV per atom in nine of ten, but about one magnetic run in fifty ended in another state."}, "notes": ["A learned potential took the relaxation's first steps, and DFT finished it. No distortion of lower symmetry was looked for, except any that an order of spins or orbitals brings, so the crystal may be unstable against one.", "The hull is built from a list of measured and predicted phases of these elements, in the same method. Most of those were relaxed by a learned potential and then loosely by DFT, which in a few left the potential's cell as it was.", "In our tests the cohesive energies of 22 transition metals missed by 0.4 eV per atom on average, and a compound carries its elements' errors in proportion.", "The states at the Fermi level are averaged over about 0.1 eV.", "A label such as Sc1 counts that element's sites, in the structure's order.", "Our list of phases has no other structure of this formula, so none was compared."], "structure": {"cell": {"a": 11.391, "c": 3.454}, "sites": [["Sc", "2c", 0, 0.5, 0.5], ["Sc", "8j", 0.0685, 0.2053, 0.5], ["Mg", "4g", 0.1741, 0.6741, 0], ["Pd", "4g", 0.3725, 0.8725, 0], ["In", "2a", 0, 0, 0]], "relaxed_in": "r²SCAN", "before_relaxation": {"source": "a calculated one from the Alexandria database", "space_group": "P4/mbm", "cell": {"a": 11.404, "c": 3.475}, "sites": [["Sc", "2c", 0, 0.5, 0.5], ["Sc", "8j", 0.0695, 0.2045, 0.5], ["Mg", "4g", 0.1739, 0.6739, 0], ["Pd", "4g", 0.3717, 0.8717, 0], ["In", "2a", 0, 0, 0]]}}, "values": {"formation_energy_eV_per_atom": -0.469, "energy_above_hull_meV_per_atom": 62, "cohesive_energy_eV_per_atom": 3.89, "band_gap_eV": 0.0, "states_at_fermi_level_per_eV_per_atom": 0.73, "unenhanced_sommerfeld_coefficient_mJ_per_K2_per_mol_of_atoms": 1.71, "density_g_per_cm3": 4.45, "volume_Å3_per_atom": 22.41, "magnetic_order": "none", "dimensions_of_bonding": 3, "is_polar": false, "nearest_neighbours_Å": {"Sc–Pd": 2.66, "Sc–In": 3.01, "Mg–Pd": 3.2}, "neighbours": {"Sc1": "4 Pd at 2.68 Å, 4 Mg at 3.29 Å and 6 Sc at 3.45 Å", "Sc2": "2 Pd at 2.66 Å (81° apart), 2 In at 3.01 Å, 4 Mg (2 at 3.42 and 2 at 3.54 Å) and 5 Sc (3 at 3.45 and 2 at 3.49 Å)", "Mg": "3 Pd (1 at 3.20 and 2 at 3.48 Å), 10 Sc (2 at 3.29, 4 at 3.42 and 4 at 3.54 Å) and 2 Mg at 3.45 Å", "Pd": "6 Sc (4 at 2.66 and 2 at 2.68 Å), 3 Mg (1 at 3.20 and 2 at 3.48 Å) and 2 Pd at 3.45 Å", "In": "8 Sc at 3.01 Å and 2 In at 3.45 Å"}, "lowest_mixture_of_other_formulas": [{"formula": "Sc5Mg4Pd2", "space_group": "Pbam", "share_of_atoms": 0.367, "formation_energy_eV_per_atom": -0.387, "structure_is_by_analogy": true}, {"formula": "Sc2MgPd2", "space_group": "P4/mbm", "share_of_atoms": 0.333, "formation_energy_eV_per_atom": -0.738, "structure_is_from": "OQMD"}, {"formula": "Sc2In", "space_group": "P6_3/mmc", "share_of_atoms": 0.3, "formation_energy_eV_per_atom": -0.477, "structure_is_from": "the Materials Project"}], "energy_above_that_mixture_meV_per_atom": 62}, "notes_on_the_results": {"notes": ["The formation energy is relative to hcp Sc (ferromagnetic in r²SCAN, unlike the real metal; the moments lower that metal by about 40 meV per Sc atom), hcp Mg, fcc Pd (ferromagnetic in r²SCAN, unlike the real metal; the moments lower that metal by about 10 meV per Pd atom) and tetragonal In.", "No lower state came from starting with parallel or opposed spins."]}, "run_times": {"relaxation_and_ground_state": ["The learned potential PET-MAD, first guess at the structure, which DFT may not use (20 atoms): 12 s on 4 vCPUs (AMD EPYC).", "r²SCAN single point, 2 runs (20 atoms): 24 s (90 k-points, light settings) and 49 s (20 k-points, spin-polarised) on 4 vCPUs (Intel Xeon).", "r²SCAN single point, 16 runs: from 7 s (20 atoms, 180 k-points) to 55 s (40 atoms, 45 k-points, spin-polarised, light settings) on 16 vCPUs, summing to 7.5 min.", "r²SCAN relaxation, 2 runs (20 atoms): 38 s (108 k-points, 5 steps) and 43 s (180 k-points, 4 steps) on 16 vCPUs (Intel Xeon).", "r²SCAN single point with band energies (20 atoms, 108 k-points, bands at 84 k-points): 59 s on 16 vCPUs (Intel Xeon).", "Together these used 2.7 vCPU-hours."]}}